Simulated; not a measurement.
{"series": "Ions by the loss of Br from TiBr2X, in the gas", "what_changes": "the ligand X", "about": "These values are gathered from the members' own records, and the series may have further members that aren't given here. A pair of members is compared in the methods that have both. The methods disagree on it if two put it in opposite orders, each by more than any stated margin, and it's otherwise too close to tell if one is within that margin. Signs are counted likewise. A percentage is null where the mean size is within the margin. Agreement between methods doesn't show that they're right.", "quantities": [{"quantity": "the threshold at 0 K of dissociative attachment, with the electron on what is lost, in eV", "methods_and_checks": ["A threshold is the least energy that an electron has to bring for the parts at rest, with no barrier or resonance calculated, and a negative one means that the step gives out energy. Single points in PySCF, in a triple-zeta basis with diffuse functions (quadruple zeta for CCSD(T)), on ωB97X-D3(BJ) structures, with a shared spin–orbit shift and, unless the value is vertical, zero-point energy. A member may never have been made. Each ion has the lowest form that any start reached. Other isomers weren't searched for, and may lie lower. Thresholds of attachment aren't checked against measurements."], "members": [{"member": "e⁻ + TiCpBr2 → TiCpBr + Br⁻ (X = Cp)", "ωB97M-V": 0.34, "PBE0-D3(BJ)": 0.48, "r²SCAN-D4": 0.6, "B2GP-PLYP-D3(BJ)": 0.62, "CCSD(T)": 0.6}, {"member": "e⁻ + TiClBr2 → TiClBr + Br⁻ (X = Cl)", "ωB97M-V": 0.36, "PBE0-D3(BJ)": 0.52, "r²SCAN-D4": 0.71, "B2GP-PLYP-D3(BJ)": 0.59, "CCSD(T)": 0.59}, {"member": "e⁻ + TiBr3 → TiBr2 + Br⁻ (X = Br)", "ωB97M-V": 0.32, "PBE0-D3(BJ)": 0.5, "r²SCAN-D4": 0.68, "B2GP-PLYP-D3(BJ)": 0.58, "CCSD(T)": 0.56}], "agreement": {"margin": 0.05, "all methods": {"on_each_member's_sign": {"agree": 3, "disagree": 0}, "on_each_pair's_order": {"agree": 0, "disagree": 0, "too_close_to_tell": 3}}, "PBE0-D3(BJ) against ωB97M-V": {"on_each_member's_sign": {"agree": 3, "disagree": 0}, "on_each_pair's_order": {"agree": 0, "disagree": 0, "too_close_to_tell": 3}, "mean_difference": 0.16, "mean_absolute_difference_as_percent_of_the_mean_size": 47.1, "mean_absolute_difference_in_changes_between_members_as_percent_of_their_mean_size": null}, "r²SCAN-D4 against ωB97M-V": {"on_each_member's_sign": {"agree": 3, "disagree": 0}, "on_each_pair's_order": {"agree": 0, "disagree": 0, "too_close_to_tell": 3}, "mean_difference": 0.323, "mean_absolute_difference_as_percent_of_the_mean_size": 95.1, "mean_absolute_difference_in_changes_between_members_as_percent_of_their_mean_size": null}, "B2GP-PLYP-D3(BJ) against ωB97M-V": {"on_each_member's_sign": {"agree": 3, "disagree": 0}, "on_each_pair's_order": {"agree": 0, "disagree": 0, "too_close_to_tell": 3}, "mean_difference": 0.257, "mean_absolute_difference_as_percent_of_the_mean_size": 75.5, "mean_absolute_difference_in_changes_between_members_as_percent_of_their_mean_size": null}, "CCSD(T) against ωB97M-V": {"on_each_member's_sign": {"agree": 3, "disagree": 0}, "on_each_pair's_order": {"agree": 0, "disagree": 0, "too_close_to_tell": 3}, "mean_difference": 0.243, "mean_absolute_difference_as_percent_of_the_mean_size": 71.6, "mean_absolute_difference_in_changes_between_members_as_percent_of_their_mean_size": null}}}, {"quantity": "the threshold at 0 K of dissociative ionisation, in eV", "methods_and_checks": ["A threshold is the least energy that an electron has to bring for the parts at rest, with no barrier or resonance calculated, and a negative one means that the step gives out energy. Single points in PySCF, in a triple-zeta basis with diffuse functions (quadruple zeta for CCSD(T)), on ωB97X-D3(BJ) structures, with a shared spin–orbit shift and, unless the value is vertical, zero-point energy. A member may never have been made. Each ion has the lowest form that any start reached. Other isomers weren't searched for, and may lie lower. The check that follows covers only the members that are marked as within it. On 16 measured thresholds of dissociative ionisation (of halomethanes, three hydrides and three carbonyls), ωB97M-V is off by a mean of 0.25 eV (2.1%), which passes the limit of 3% that was set beforehand, as do its trends."], "members": [{"member": "e⁻ + TiCpBr2 → TiCpBr⁺ + Br + 2 e⁻ (X = Cp)", "ωB97M-V": 10.44, "PBE0-D3(BJ)": 10.52, "r²SCAN-D4": 10.68, "B2GP-PLYP-D3(BJ)": 10.6, "CCSD(T)": 10.67}, {"member": "e⁻ + TiClBr2 → TiClBr⁺ + Br + 2 e⁻ (X = Cl)", "ωB97M-V": 11.71, "PBE0-D3(BJ)": 11.8, "r²SCAN-D4": 11.9, "B2GP-PLYP-D3(BJ)": 11.85, "CCSD(T)": 11.89}, {"member": "e⁻ + TiBr3 → TiBr2⁺ + Br + 2 e⁻ (X = Br)", "ωB97M-V": 11.66, "PBE0-D3(BJ)": 11.73, "r²SCAN-D4": 11.82, "B2GP-PLYP-D3(BJ)": 11.78, "CCSD(T)": 11.82}], "agreement": {"margin": 0.05, "all methods": {"on_each_member's_sign": {"agree": 3, "disagree": 0}, "on_each_pair's_order": {"agree": 2, "disagree": 0, "too_close_to_tell": 1}}, "PBE0-D3(BJ) against ωB97M-V": {"on_each_member's_sign": {"agree": 3, "disagree": 0}, "on_each_pair's_order": {"agree": 2, "disagree": 0, "too_close_to_tell": 1}, "mean_difference": 0.08, "mean_absolute_difference_as_percent_of_the_mean_size": 0.7, "mean_absolute_difference_in_changes_between_members_as_percent_of_their_mean_size": 1.6}, "r²SCAN-D4 against ωB97M-V": {"on_each_member's_sign": {"agree": 3, "disagree": 0}, "on_each_pair's_order": {"agree": 2, "disagree": 0, "too_close_to_tell": 1}, "mean_difference": 0.197, "mean_absolute_difference_as_percent_of_the_mean_size": 1.7, "mean_absolute_difference_in_changes_between_members_as_percent_of_their_mean_size": 6.3}, "B2GP-PLYP-D3(BJ) against ωB97M-V": {"on_each_member's_sign": {"agree": 3, "disagree": 0}, "on_each_pair's_order": {"agree": 2, "disagree": 0, "too_close_to_tell": 1}, "mean_difference": 0.14, "mean_absolute_difference_as_percent_of_the_mean_size": 1.2, "mean_absolute_difference_in_changes_between_members_as_percent_of_their_mean_size": 3.1}, "CCSD(T) against ωB97M-V": {"on_each_member's_sign": {"agree": 3, "disagree": 0}, "on_each_pair's_order": {"agree": 2, "disagree": 0, "too_close_to_tell": 1}, "mean_difference": 0.19, "mean_absolute_difference_as_percent_of_the_mean_size": 1.7, "mean_absolute_difference_in_changes_between_members_as_percent_of_their_mean_size": 5.5}}}, {"quantity": "the threshold at 0 K of dissociative attachment, with the electron on what remains, in eV", "methods_and_checks": ["A threshold is the least energy that an electron has to bring for the parts at rest, with no barrier or resonance calculated, and a negative one means that the step gives out energy. Single points in PySCF, in a triple-zeta basis with diffuse functions (quadruple zeta for CCSD(T)), on ωB97X-D3(BJ) structures, with a shared spin–orbit shift and, unless the value is vertical, zero-point energy. A member may never have been made. Each ion has the lowest form that any start reached. Other isomers weren't searched for, and may lie lower. Thresholds of attachment aren't checked against measurements."], "members": [{"member": "e⁻ + TiCpBr2 → TiCpBr⁻ + Br (X = Cp)", "note": "The doublet of TiCpBr⁻ lies too close to its quartet to be sure of its spin.", "ωB97M-V": 3.04, "PBE0-D3(BJ)": 3.05, "r²SCAN-D4": 3.14, "B2GP-PLYP-D3(BJ)": 3.27, "CCSD(T)": 3.25}, {"member": "e⁻ + TiClBr2 → TiClBr⁻ + Br (X = Cl)", "note": "The methods disagree on the spin of TiClBr⁻: in CCSD(T) the doublet, at the neutral's structure, is 0.15 eV below the relaxed quartet that is given, in electronic energy. The methods disagree on the spin of TiClBr⁻: the doublet is lower in ωB97M-V, by up to 0.13 eV. The relaxed TiClBr⁻ is taken as the quartet in every method. ωB97M-V is 0.35 eV from CCSD(T) for this value, so the main value is unsure.", "ωB97M-V": 2.27, "PBE0-D3(BJ)": 2.37, "r²SCAN-D4": 2.58, "B2GP-PLYP-D3(BJ)": 2.55, "CCSD(T)": 2.62}, {"member": "e⁻ + TiBr3 → TiBr2⁻ + Br (X = Br)", "note": "The methods disagree on the spin of TiBr2⁻: in CCSD(T) the doublet, at the neutral's structure, is 0.09 eV below the relaxed quartet that is given, in electronic energy. The methods disagree on the spin of TiBr2⁻: the doublet is lower in ωB97M-V, by up to 0.08 eV. The relaxed TiBr2⁻ is taken as the quartet in every method. ωB97M-V is 0.37 eV from CCSD(T) for this value, so the main value is unsure.", "ωB97M-V": 2.14, "PBE0-D3(BJ)": 2.27, "r²SCAN-D4": 2.48, "B2GP-PLYP-D3(BJ)": 2.46, "CCSD(T)": 2.51}], "agreement": {"margin": 0.05, "all methods": {"on_each_member's_sign": {"agree": 3, "disagree": 0}, "on_each_pair's_order": {"agree": 3, "disagree": 0}}, "PBE0-D3(BJ) against ωB97M-V": {"on_each_member's_sign": {"agree": 3, "disagree": 0}, "on_each_pair's_order": {"agree": 3, "disagree": 0}, "mean_difference": 0.08, "mean_absolute_difference_as_percent_of_the_mean_size": 3.2, "mean_absolute_difference_in_changes_between_members_as_percent_of_their_mean_size": 13.3}, "r²SCAN-D4 against ωB97M-V": {"on_each_member's_sign": {"agree": 3, "disagree": 0}, "on_each_pair's_order": {"agree": 3, "disagree": 0}, "mean_difference": 0.25, "mean_absolute_difference_as_percent_of_the_mean_size": 10.1, "mean_absolute_difference_in_changes_between_members_as_percent_of_their_mean_size": 26.7}, "B2GP-PLYP-D3(BJ) against ωB97M-V": {"on_each_member's_sign": {"agree": 3, "disagree": 0}, "on_each_pair's_order": {"agree": 3, "disagree": 0}, "mean_difference": 0.277, "mean_absolute_difference_as_percent_of_the_mean_size": 11.1, "mean_absolute_difference_in_changes_between_members_as_percent_of_their_mean_size": 10.0}, "CCSD(T) against ωB97M-V": {"on_each_member's_sign": {"agree": 3, "disagree": 0}, "on_each_pair's_order": {"agree": 3, "disagree": 0}, "mean_difference": 0.31, "mean_absolute_difference_as_percent_of_the_mean_size": 12.5, "mean_absolute_difference_in_changes_between_members_as_percent_of_their_mean_size": 17.8}}}]}